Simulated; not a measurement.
{"formula": "Sc5Ge4", "space_group": "Pnma", "property": "dilute substitutional solute", "of": {"solute": "Ru"}, "method": {"name": "r²SCAN supercell, relaxed in a fixed cell and corrected for its strain", "program": "dft", "known_error": "In pure non-magnetic metals, plain r²SCAN missed 22 measured heats of solution by 0.13 eV on average and up to 0.5, 32 changes of volume by 0.6 Å³ and up to 3.8, with transition metals' the worst, and 18 bindings with a vacancy by 0.07 eV and up to 0.2, and all three heats at saturation were 0.3 to 0.7 eV too high; no compound was checked."}, "notes": ["One atom of Ru took the place of one of Sc or Ge in a supercell of 72 atoms that repeats every 10.2 Å, and the atoms were relaxed in the fixed cell. Each of six unlike sites was calculated.", "An element's sites are numbered in the order in which the structure lists them."], "values": {"heat_of_solution_from_its_element_eV": null, "heat_of_solution_at_saturation_eV": null, "change_of_volume_Å3_per_solute_atom": null}, "structure": {"cell": {"a": 7.162, "b": 13.773, "c": 7.228}, "sites": [["Sc", "4c", 0.2128, 0.25, 0.0025], ["Sc", "8d", 0.0332, 0.1009, 0.6762], ["Sc", "8d", 0.1204, 0.6191, 0.8384], ["Ge", "4c", 0.08, 0.25, 0.3801], ["Ge", "4c", 0.3406, 0.25, 0.6412], ["Ge", "8d", 0.2199, 0.0434, 0.0312]], "relaxed_in": "r²SCAN", "starting_structure": "a calculated one from the Materials Project"}, "ground_state": {"method": "r²SCAN", "program": "dft", "energy_above_hull_meV_per_atom": 0, "magnetic_order": "none"}, "notes_on_the_results": {"notes": ["With the Ru on Sc2, a check fails. Of the 51 atoms over 5.0 Å away, it moves 51 by more than the 0.5 Å that is allowed. The largest such move is Sc's 0.79 Å, so the supercell may be too small for it, or the crystal unstable. So the numbers below are only as calculated, and none counts as a value.", "Its heat of solution on Sc1 is −0.09 eV, counted from hcp Ru (space group P6_3/mmc), so dissolving it gives off heat. That is for the growth of the host that favours the solute most, with a chemical potential, counted from the element at 0 K, of −1.18 eV for Sc, in equilibrium with solid ScGe from the Materials Project. The heat would be 0.02 eV on Sc2, 0.12 eV on Sc3, 0.30 eV on Ge1, 0.64 eV on Ge2 and 0.82 eV on Ge3, in the growth that favours each. So those differences needn't be site preferences. The Ru prefers the site of Sc1 to that of Ge1 by 0.65 eV where the host is grown poorest in Sc, and the site of Sc1 to that of Ge1 by 0.18 eV where it is poorest in Ge. At saturation the heat on Sc1 is 0.67 eV, with chemical potentials, counted from the elements at 0 K, of −0.76 eV for Ru and −1.18 eV for Sc, in equilibrium with solid ScGe from the Materials Project and solid ScRuGe from the Materials Project. The higher the heat at saturation, the less dissolves.", "With the Ru on Sc1, relaxing moves the nearest atoms: 6 Ge by up to 0.19 Å inwards; 4 Sc by 0.05 Å inwards. The Ru ends 0.11 Å off the site, and as nearest neighbours has 6 Ge at 2.67 to 2.83 Å and 4 Sc at 3.07 to 3.24 Å. By the cell's stress and the host's bulk modulus, each atom of Ru would shrink the crystal by 18.4 Å³, or 93% of a mean atom's volume. For the fixed cell's strain, 0.04 eV has been taken off its energy there. For a large misfit, larger cells changed the heats by up to 0.2 eV in our three tests, and may change them by more. The Ru has next to no moment.", "On Sc3 the Ru would change the volume by −17.3 Å³, and has 6 Ge at 2.62 to 2.70 Å and 2 Sc at 2.95 to 3.09 Å. On Ge1 it would change the volume by −5.3 Å³, and has 8 Sc at 2.54 to 3.05 Å and 1 Ge at 2.59 Å. On Ge2 it would change the volume by −3.7 Å³, and has 1 Ge at 2.53 Å and 8 Sc at 2.63 to 3.06 Å.", "No site between the atoms was calculated. Each cell was relaxed again after the Ru had been pushed 0.3 Å off its place, so that no symmetry could hold it. That gained no more than 0.02 eV. A lower form may still have been missed. Zero-point motion and the entropy of vibrations are left out."]}, "run_times": {"this_property": ["Choice of a supercell: 2 s on 16 vCPUs (AMD EPYC).", "r²SCAN single point (36 atoms, 216 k-points): 61 s on 16 vCPUs (AMD EPYC).", "r²SCAN single point, 15 runs: from 40 s (36 atoms, 216 k-points) to 4.9 min (72 atoms, 108 k-points) on 16 vCPUs (AMD EPYC), summing to 47 min.", "r²SCAN relaxation in a fixed cell, 18 runs (72 atoms, 16 k-points): from 45 s (4 steps) to 3.2 min (10 steps) on 16 vCPUs (AMD EPYC), summing to 35 min.", "Together these used 22 vCPU-hours.", "Its runs, timed or not, include those on the perfect crystal, but not any shared ones behind its elements' energies and its competing phases."]}}